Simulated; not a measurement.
{"material": "amorphous Co₆₇B₁₂Fe₁₁Y₁₀", "nominal_atomic_percent": {"B": 12.0, "Co": 67.0, "Fe": 11.0, "Y": 10.0}, "how_its_cells_were_made": "The learned potential PET-OMat-S 1.0 cooled 4 melts of about 100 atoms (starting temperature 3100 to 3900 K) at 84 to 110 K/ps, with its pressure corrected to DFT's, to 45% of their starting temperature, and then to 300 K in a few ps. VASP, in r²SCAN at one k-point, with collinear spin from a ferromagnetic start, then relaxed each glass's atoms and volume at 0 K. So fast a quench leaves more disorder than a real glass has, and the composition may really crystallise or unmix.", "cell": "Number 2 of 4. One cell's values scatter about the glass's.", "atoms_in_the_cell": {"B": 12, "Co": 68, "Fe": 11, "Y": 10}, "structure": {"method": "A learned potential's quench, relaxed in r²SCAN by VASP.", "cubic_cell_side_angstrom": 10.716, "positions_angstrom": {"B": [[3.85, 1.09, 7.78], [1.08, 7.22, 7.72], [8.52, 2.47, 5.16], [10.71, 5.91, 8.44], [7.77, 4.12, 2.03], [1.86, 8.52, 0.14], [9.65, 9.5, 6.93], [4.47, 6.3, 10.6], [3.58, 0.06, 4.88], [1.41, 7.9, 3.76], [9.33, 6.4, 5.03], [10.61, 4.31, 7.73]], "Co": [[9.79, 7.82, 8.05], [2.99, 4.61, 4.39], [2.71, 0.29, 2.9], [6.09, 2.84, 2.09], [4.61, 1.68, 6.03], [8.93, 0.62, 10.17], [7.37, 0.85, 1.92], [1.95, 0.3, 8.36], [10.53, 2.03, 5.24], [9.51, 3.21, 9.42], [4.03, 8.36, 10.51], [10.17, 0.58, 7.83], [5.15, 2.48, 8.55], [8.03, 6.37, 1.25], [3.95, 4.51, 9.57], [4.86, 1.02, 3.69], [4.39, 2.71, 0.34], [2.55, 10.43, 10.65], [1.9, 5.15, 7.8], [6.05, 0.38, 7.73], [8.82, 2.71, 3.1], [9.42, 4.34, 0.92], [10.66, 9.22, 3.31], [2.77, 2.26, 4.64], [3.55, 2.6, 2.48], [0.88, 7.22, 9.68], [7.96, 7.62, 9.61], [6.92, 1.53, 4.3], [1.88, 9.64, 4.66], [2.41, 8.74, 2.13], [0.22, 9.57, 9.65], [6.26, 5.29, 2.56], [5.81, 7.94, 5.26], [3.62, 10.03, 6.76], [7.29, 6.27, 4.8], [0.07, 5.97, 6.44], [2.64, 6.59, 0.61], [2.01, 1.66, 1.08], [3.23, 6.6, 8.92], [6.27, 1.42, 10.42], [9.48, 5.97, 10.0], [8.22, 0.45, 6.19], [9.6, 4.29, 5.15], [4.52, 7.26, 1.92], [8.86, 7.81, 3.62], [2.58, 8.75, 8.71], [2.65, 6.46, 3.07], [7.68, 1.84, 8.62], [10.57, 8.08, 5.5], [1.26, 3.95, 5.8], [4.37, 10.52, 9.23], [10.45, 10.45, 5.38], [4.22, 8.98, 3.91], [6.59, 7.67, 2.92], [0.51, 6.15, 4.19], [7.23, 3.97, 4.41], [5.02, 3.48, 4.14], [4.81, 6.19, 4.08], [8.08, 2.57, 0.56], [6.8, 2.49, 6.48], [2.93, 1.97, 9.53], [0.83, 2.54, 7.86], [5.75, 10.28, 5.59], [6.99, 9.78, 3.73], [8.92, 5.35, 3.19], [0.99, 9.27, 7.13], [0.55, 0.91, 3.3], [6.21, 7.51, 0.35]], "Fe": [[6.55, 9.86, 10.0], [9.26, 2.72, 7.09], [8.23, 9.81, 8.38], [0.51, 1.29, 9.95], [10.08, 1.66, 1.36], [8.08, 8.59, 5.78], [0.63, 10.2, 1.25], [8.99, 0.29, 3.62], [4.04, 4.82, 1.66], [2.96, 3.01, 7.35], [1.78, 0.88, 6.14]], "Y": [[0.13, 6.93, 1.57], [4.96, 10.24, 1.5], [1.28, 4.24, 10.26], [0.8, 3.73, 2.91], [5.59, 8.03, 8.05], [2.84, 7.3, 5.89], [4.98, 4.78, 6.6], [8.57, 9.22, 1.15], [8.26, 5.52, 7.35], [6.59, 4.6, 10.27]]}}, "density": {"method": "The volume that VASP's r²SCAN gave after the learned potential's quench.", "known_error": "Against 31 measured amorphous metals it was 3% high on average, and its root-mean-square error in a change was 9%.", "g_per_cm3": 7.61}}